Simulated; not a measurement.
{"material": "amorphous Ge₁₇Sn₁₄Se₆₉", "nominal_atomic_percent": {"Ge": 17.0, "Se": 69.0, "Sn": 14.0}, "how_its_cells_were_made": "A learned potential (a NEP) cooled 6 melts of about 100 atoms (starting temperature 1200 K) at 0.7 K/ps, under 0.3 GPa, and another, PET-MAD, annealed them. VASP, in r²SCAN+rVV10 without spin, then relaxed each glass's atoms and volume at 0 K. The melts were cooled under a load, which was chosen to bring six trial glasses near their measured densities. So fast a quench leaves more disorder than a real glass has, and the composition may really crystallise or unmix.", "cells": 6, "density": {"method": "The volume that VASP's r²SCAN+rVV10 gave after the learned potential's quench.", "known_error": "It was about 4% under the measured density in 32 chalcogenide glasses and films.", "g_per_cm3": 4.52}, "thermal_conductivity": {"method": "Calculated by the harmonic theory of Allen and Feldman, in r²SCAN+rVV10 without spin, by our plane-wave PAW DFT code. That relaxed each cell's atoms again at its volume, to 0.003 eV/Å, and found its force constants by perturbation theory, at 300 eV and Γ. They were interpolated to 4×4×4 wavevectors, with the long-ranged forces of the Born charges. A mode's diffusivity sums its couplings to the others by the heat flux, and we gave that sum's delta function a Gaussian's standard deviation of 0.37 to 0.38 meV, which is four spacings of the lower half of the modes. The modes have Bose–Einstein statistics, and the structure is frozen at every temperature. Anharmonicity, the long free paths of sound waves, any electrons' heat and a film's interfaces are left out.", "known_error": "It usually reads low, and it failed its check on changes. For about 35 chalcogenide glasses and films at room temperature, it gave a median of about 0.75 of the measured value, and 0.6 to 1.15 for eight in ten. Most bulk selenides read about 0.7, as did Ge₂Sb₂Te₅, the best-measured film, while one laboratory's films and two Te-rich glasses mostly read high. It followed the changes among bulk Ge–Ga–Se glasses, but among like tellurides it did worse than assuming none. Other temperatures are unchecked, and many such glasses soften or crystallise below 600 K.", "numerical_tests": "In tests on about ten chalcogenide cells, another k-point moved the value at 300 K by up to 4%, and the recommended 500 eV by about 1% at most. Leaving out the Born charges' forces lowered it by 2 to 6%. VASP's force constants, with our own sum, gave 7% more in one cell. Twice the atoms moved GeSe₂'s by −1 ± 3%.", "at_300_k_w_per_m_k": 0.138, "its_standard_error_over_the_cells": 0.003, "by_cell_at_300_k_w_per_m_k": {"1": 0.143, "2": 0.134, "3": 0.143, "4": 0.129, "5": 0.146, "6": 0.133}, "thermal_diffusivity_at_300_k_mm2_per_s": 0.108, "by_temperature_w_per_m_k": {"100 K": 0.125, "150 K": 0.132, "200 K": 0.136, "250 K": 0.137, "300 K": 0.138, "400 K": 0.139, "500 K": 0.139, "600 K": 0.14}}, "minimum_thermal_conductivity": {"method": "Cahill and Pohl's formula, for comparison, with the speeds of sound from Voigt's averages of VASP's r²SCAN+rVV10 elastic constants. For those a learned potential proposed how the ions follow a strain.", "known_error": "It reads high. For about 35 chalcogenides, the value at 300 K was a median 1.3 times the measured one, and 1.1 to 2.1 for eight in ten. Such cells' Young's moduli average about 14% under the measured ones, so the speeds are probably a little low.", "longitudinal_and_transverse_speeds_km_per_s": [2.21, 1.21], "at_300_k_w_per_m_k": 0.26, "at_high_temperature_w_per_m_k": 0.26}, "thermodynamics": {"method": "Our harmonic sums over the same r²SCAN+rVV10 modes of our DFT code, at constant volume.", "known_error": "They weren't checked against measurements. They leave out anharmonicity, expansion, the glass transition and the configurational entropy.", "heat_capacity_j_per_g_k": {"100 K": 0.209, "150 K": 0.248, "200 K": 0.267, "250 K": 0.278, "300 K": 0.284, "400 K": 0.29, "500 K": 0.293, "600 K": 0.295}, "vibrational_entropy_at_300_k_j_per_k_and_mole_of_atoms": 41.6, "zero_point_energy_mev_per_atom": 26.4}, "vibrations": {"method": "Our sums over the same harmonic r²SCAN+rVV10 modes and Allen–Feldman diffusivities of our DFT code, with the cells pooled. A participation ratio is 1 where all atoms share a mode's energy equally.", "known_error": "They weren't checked against measurements. In four cells of various glasses, VASP's wavenumbers agreed within about 5 cm⁻¹ (root mean square). So small a cell describes the lowest band poorly, and overstates a localised mode's participation ratio.", "columns": ["per cent of the modes", "their mean diffusivity in mm²/s", "per cent of the conductivity at 300 K", "their mean participation ratio at Γ", "per cent of the infrared intensity at Γ, by the Born charges of every cell"], "by_wavenumber_per_cm": {"0 to 20": [2.6, 0.464, 11.9, 0.4, 0.1], "20 to 40": [8.5, 0.278, 23.1, 0.47, 1.2], "40 to 60": [11.1, 0.198, 21.5, 0.45, 2.0], "60 to 80": [11.5, 0.15, 16.7, 0.44, 3.3], "80 to 100": [10.6, 0.109, 11.1, 0.42, 4.1], "100 to 120": [7.8, 0.073, 5.4, 0.35, 3.7], "120 to 140": [4.9, 0.039, 1.8, 0.23, 2.8], "140 to 160": [2.3, 0.022, 0.5, 0.1, 4.2], "160 to 180": [3.5, 0.018, 0.6, 0.1, 5.0], "180 to 200": [5.8, 0.019, 1.0, 0.13, 5.6], "200 to 220": [5.6, 0.021, 1.1, 0.12, 12.8], "220 to 240": [5.5, 0.024, 1.1, 0.12, 13.2], "240 to 260": [5.8, 0.026, 1.3, 0.13, 14.0], "260 to 280": [6.3, 0.026, 1.4, 0.12, 11.9], "280 to 300": [4.8, 0.027, 1.1, 0.11, 10.1], "300 to 320": [3.2, 0.014, 0.4, 0.07, 5.3], "320 to 340": [0.4, 0.003, 0.0, 0.05, 0.8]}}, "dielectric_response": {"method": "Perturbation theory in r²SCAN+rVV10 by our DFT code, on one shifted k-point, with the ions' part from the harmonic modes at Γ. One soft mode can dominate that part in a cell, so these are medians over every cell.", "known_error": "These weren't checked against measurements, and defect levels in a quenched cell's gap can inflate them. In 99 chalcogenide cells the electronic constant was a median 6% above that of a method in VASP, and the static one 9%. In cells 3 and 4, the program warned that the k-points may be too few for this response.", "electronic_dielectric_constant": 7.29, "static_dielectric_constant": 12.4, "mean_born_charges_e": {"Ge": 2.47, "Se": -1.18, "Sn": 2.82}}, "run_times": ["r²SCAN+rVV10 relaxation, perturbation theory with a field and Allen–Feldman sums in our DFT code, 6 runs (100 atoms): 926 to 1,136 s each on 16 vCPUs (AMD EPYC)."]}